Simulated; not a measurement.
{"material": "P6₃/mmc Sr(0001) on Pm-3m YbIn(110)", "family": "joints between two conductors", "design": {"substrate": "YbIn", "film": "Sr", "fit": 1}, "method": "One abrupt interface between two stoichiometric slabs in vacuum, at 0 K, with the film strained to the substrate. Each crystal was relaxed beforehand in r²SCAN+rVV10 in VASP. The learned potential PET-MAD ranked its faces and endings, and with D3 chose the arrangement, and but for a ferromagnet set the film's thinning and inner displacements and each slab's far face, which DFT holds as they are. r²SCAN+rVV10 in our DFT code (PAW, 480 eV, dipole correction) relaxed up to 6 Å on each side of the interface, and the same atoms of each slab alone, for up to three pairs of endings. The values are those of the pair with the highest work of separation less what its two cuts cost in the potential.", "check_against_measurements": {"summary": "The works were compared with published values for 30 pairs. The 6 pairs of solid elements, whose values rest on estimated surface energies, were 0.27 J/m² off (root mean square), but the 24 of a metal on a carbide, nitride or boride, mostly measured as liquid drops and then raised by 28% (the median by which the solid metals' calculated surface energies exceed their liquids' measured surface tensions), were 1.3 J/m² too high on average, and their differences hardly beat predicting none (1.15 against 1.26 J/m²). The work functions of 41 faces, nearly all of elements, were 0.31 eV off, and 0.11 eV too low on average. Works between other compounds, and the distance, are unchecked. About a fifth of the library was added after this comparison: most of its magnets, ordered alloys and semimetals, every crystal of over 24 atoms, and those with Pr, Nd or a noble gas.", "properties": {"work of separation": {"bar": "missed, with an error in a change of 1.18 J/m², against a bar of 0.45 and 1.44 for predicting no change", "least_change_taken_as_resolved": "1.45 J/m²"}, "contact potential": {"bar": "missed, with an error in a change of 0.41 eV, against a bar of 0.30 and 0.82 for predicting no change", "least_change_taken_as_resolved": "0.45 eV"}}}, "warnings": ["Nothing tests whether the two crystals would react, or whether this interface could be grown. Other faces, endings or oxygen contents can give very different values."], "substrate": {"formula": "YbIn", "space_group": "Pm-3m", "lattice_lengths_A": [3.741, 3.741, 3.741], "face": "(110)", "cells_in_the_ending": 1, "outer_planes_before_relaxing": "YbIn, YbIn at 2.6 Å", "bare_work_function_eV": 3.69}, "film": {"formula": "Sr", "space_group": "P6_3/mmc", "lattice_lengths_A": [4.275, 4.275, 7.102], "face": "(0001)", "cells_in_the_ending": 1, "outer_planes_before_relaxing": "Sr, Sr at 3.6 Å", "bare_work_function_eV": 2.81}, "fit": "5 cells of Sr(0001) on 4 of YbIn(110), with [1-100] along [001], in 79.2 Å² and 60 atoms; the film is strained by +1.0% and −1.0% in the plane and +0.0% along its normal", "values": {"work_of_separation_J_per_m2": 1.28, "shortest_distance_across_A": 3.43, "contact_potential_eV": -0.87}, "standard_errors": {}, "definitions": {"work_of_separation_J_per_m2": "The energy to part the interface into two relaxed slabs, with the film still strained.", "shortest_distance_across_A": "The shortest distance between an atom of the substrate and one of the film.", "contact_potential_eV": "The film's work function less the substrate's, on the bare faces that join."}, "search": ["the learned potential PET-MAD, with D3's dispersion, relaxed 32 placings, and has a work of separation of 1.14 J/m² for this one", "YbIn ends, before relaxing and in one cell of its face, in YbIn, YbIn at 2.6 Å", "Sr ends, before relaxing and in one cell of its face, in Sr, Sr at 3.6 Å", "the potential has no spin, and was given Ca in place of Yb"], "other_endings": [], "bonding": "shortest distance across 3.43 Å (Sr–Yb, the film's atom first); contacts within 1.17 times their covalent radii and 0.7 Å of both atoms' shortest: Sr–Yb 6.3 per nm² at 3.43–3.84 Å, Sr–In 10.1 per nm² at 3.44–3.59 Å", "structure": {"cell_A": [[-7.482, 0.0, 0.0], [-3.741, -10.581, 0.0], [0.0, 0.0, 38.4]], "symbols": "Yb In Yb In Yb In Yb In Yb In Yb In Yb In Yb In Yb In Yb In Yb In Yb In Yb In Yb In Yb In Yb In Yb In Yb In Yb In Yb In Sr Sr Sr Sr Sr Sr Sr Sr Sr Sr Sr Sr Sr Sr Sr Sr Sr Sr Sr Sr", "substrate_atoms": 40, "positions_from_the_learned_potential_A": [[-7.48, -5.28, 6.8], [-5.62, -2.64, 7.18], [-7.48, -2.64, 9.85], [-5.61, -5.29, 9.55], [-7.48, -5.29, 12.48], [-5.61, -2.65, 12.48], [-7.49, -2.67, 15.3], [-5.61, -5.28, 15.09], [-7.48, -5.53, 17.82], [-5.91, -2.63, 18.42], [-3.74, -5.28, 6.8], [-1.87, -2.64, 7.18], [-3.74, -2.64, 9.85], [-9.35, -5.29, 9.55], [-3.74, -5.29, 12.48], [-1.87, -2.65, 12.48], [-3.74, -2.63, 15.33], [-1.88, -5.29, 15.09], [-3.74, -5.05, 17.82], [-1.56, -2.62, 18.43], [-7.48, -10.57, 6.8], [-5.62, -7.93, 7.18], [-7.48, -7.93, 9.85], [-5.61, -10.58, 9.55], [-3.74, 0.0, 12.48], [-5.61, -7.94, 12.48], [-7.48, -7.94, 15.32], [-5.69, -10.57, 15.03], [-7.47, -10.57, 17.9], [-5.3, -7.95, 18.44], [-3.74, -10.57, 6.8], [-9.36, -7.93, 7.18], [-3.74, -7.93, 9.85], [-9.35, -10.58, 9.55], [0.0, 0.0, 12.48], [-9.35, -7.94, 12.48], [-3.75, -7.91, 15.3], [-9.28, -10.58, 15.03], [-11.22, -10.57, 17.52], [-9.65, -7.94, 18.42], [-4.99, -4.18, 31.6], [-3.71, -6.31, 28.15], [-5.05, -4.19, 24.66], [-3.73, -6.48, 21.19], [-8.73, -6.3, 31.6], [-7.45, -8.43, 28.15], [-8.79, -6.29, 24.66], [-7.49, -8.33, 21.03], [-8.73, -10.53, 31.6], [-3.71, -2.08, 28.15], [-8.83, -10.53, 24.55], [-3.74, -2.23, 21.02], [-4.99, -8.42, 31.6], [-11.19, -10.54, 28.15], [-5.07, -8.44, 24.66], [-3.76, -10.57, 20.96], [-1.25, -2.07, 31.6], [-7.45, -4.19, 28.15], [-1.33, -2.05, 24.65], [-7.48, -4.09, 21.18]], "relaxed_positions_A": [[-7.48, -5.28, 6.8], [-5.62, -2.64, 7.18], [-7.48, -2.64, 9.85], [-5.61, -5.29, 9.55], [-7.48, -5.29, 12.48], [-5.61, -2.65, 12.48], [-7.48, -2.66, 15.26], [-5.61, -5.29, 15.09], [-7.48, -5.47, 17.74], [-5.83, -2.63, 18.24], [-3.74, -5.28, 6.8], [-1.87, -2.64, 7.18], [-3.74, -2.64, 9.85], [-9.35, -5.29, 9.55], [-3.74, -5.29, 12.48], [-1.87, -2.65, 12.48], [-3.74, -2.63, 15.33], [-1.87, -5.29, 15.09], [-3.74, -5.1, 17.74], [-1.66, -2.63, 18.24], [-7.48, -10.57, 6.8], [-5.62, -7.93, 7.18], [-7.48, -7.93, 9.85], [-5.61, -10.58, 9.55], [-3.74, 0.0, 12.48], [-5.61, -7.94, 12.48], [-7.48, -7.94, 15.33], [-5.66, -10.57, 15.05], [-7.48, -10.58, 17.82], [-5.4, -7.95, 18.24], [-3.74, -10.57, 6.8], [-9.36, -7.93, 7.18], [-3.74, -7.93, 9.85], [-9.35, -10.58, 9.55], [0.0, 0.0, 12.48], [-9.35, -7.94, 12.48], [-3.74, -7.92, 15.26], [-9.3, -10.58, 15.05], [-11.22, -10.58, 17.51], [-9.57, -7.94, 18.24], [-5.09, -4.17, 31.6], [-3.8, -6.3, 28.15], [-5.03, -4.19, 24.61], [-3.75, -6.47, 21.06], [-8.83, -6.29, 31.6], [-7.55, -8.42, 28.15], [-8.77, -6.29, 24.61], [-7.49, -8.35, 20.95], [-8.83, -10.52, 31.6], [-3.8, -2.07, 28.15], [-8.8, -10.53, 24.54], [-3.75, -2.22, 20.95], [-5.09, -8.4, 31.6], [-11.29, -10.53, 28.15], [-5.04, -8.43, 24.62], [-3.76, -10.57, 20.94], [-1.35, -2.06, 31.6], [-7.55, -4.18, 28.15], [-1.3, -2.06, 24.61], [-7.49, -4.1, 21.06]], "largest_force_eV_per_A": 0.015}, "run_times": ["structure search with the learned potential PET-MAD and D3 (60 atoms): 77 s on 16 vCPUs (AMD EPYC).", "r²SCAN+rVV10 relaxation of a slab in our DFT code, 3 runs (20 to 60 atoms): 23 to 934 s each on 16 vCPUs (AMD EPYC, Intel Xeon).", "r²SCAN+rVV10 single point of a slab in our DFT code, 3 runs (20 to 60 atoms): 46 to 1,213 s each on 16 vCPUs (AMD EPYC)."]}